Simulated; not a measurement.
{"formula": "BiAlRhO6", "space_group": "P-31c", "property": "lattice thermal conductivity", "of": {"temperature_K": 600}, "method": {"name": "the phonons' Boltzmann equation with three-phonon, four-phonon and isotope scattering but none by electrons or spins, and wave-like tunnelling between branches, on forces from r²SCAN", "program": "The DFT code, phono3py 4.13 and FourPhonon 1.3, with our own scripts for the force constants", "known_error": "In our test on six metals, against the lattice's part in published calculations that have the electrons' scattering, three came within 15% and three were about 2 to 4 times too high, and four carbides and nitrides that we checked for their high values were 4 to 9 times too high."}, "notes": ["The crystal is taken as perfectly ordered, and any mixing of its elements on one kind of site, as in a solid solution, would usually lower the conductivity, and greatly if their masses differ widely.", "The conductivity is a mean over directions, for the perfect lattice as it is at 0 K, whether or not that survives to this temperature.", "The force constants were fitted to the forces in 76 randomly displaced supercells, without the long-range forces of Born charges, which need a gap.", "The forces are those of the ferromagnetic state that was calculated, at 0 K. Heat that the spins carry is left out, and so is their scattering of phonons. That scattering would lower the lattice's part, above all where the spins are disordered.", "In r²SCAN the crystal has no gap, or one of under 0.1 eV. Heat that electrons carry, which is most of a good metal's, is left out, and so is their scattering of phonons. In our test, InAs, InSb and black phosphorus, whose calculated gaps are under 0.1 eV, came within 13% of their measured conductivities. Cu, TiC and θ-TaN came within 15% of the lattice's part in published calculations that have that scattering, but W was 4 times as high. Al was about 2 to 3.5 times as high as published even without it. TiN, HfN, TaC and NbC, which were checked for their high values, were 4 to 9 times as high as published lattice parts.", "The strongest bonds set the cubic forces' share, which says little of a loosely held atom.", "The carriers' medians are weighted by the heat that each mode carries, and that of the free path needn't be the product of the other two. These medians follow whichever modes still carry the heat, so more scattering can raise them.", "Branches are counted from the lowest at each wavevector.", "The phonons' mesh has 405 wavevectors, and a listed mode's share of the heat is that of all its equivalent wavevectors together. The modes nearest Γ also stand for the longer waves that the mesh misses, so their shares, and those of the lowest frequencies, depend on the mesh.", "Tunnelling between branches is in the conductivity, and is left out of the shares of the heat and of the medians.", "The heat capacity and the diffusivity too are the vibrations' alone.", "The supercells' electrons are smeared by 0.2 eV, which weakens any anomaly that comes from the Fermi surface.", "Wavevectors q are in the reciprocal axes of the conventional cell.", "The vibrations are calculated without spin–orbit coupling, which can shift them with such heavy atoms.", "The remaining notes are on the crystal's structure and ground state.", "Without a U, r²SCAN can turn an insulating oxide or halide with moments into a metal.", "The magnetic orders were compared without spin–orbit coupling, which is strong on Rh, and can change which is lowest.", "r²SCAN can give a metal moments that are too large, or that the real one lacks, and can choose the wrong order."], "caution": "The crystal's structure or ground state is in some doubt; see the notes after the results.", "values": {"conductivity_W_per_m_K": 5.4, "conductivity_by_axis_W_per_m_K": {"a": 5.6, "b": 5.6, "c": 5.1}, "isotopically_pure_conductivity_W_per_m_K": 5.4, "conductivity_in_100_nm_grains_W_per_m_K": 4.0, "conductivity_by_axis_within_one_100_nm_grain_W_per_m_K": {"a": 4.0, "b": 4.0, "c": 3.9}, "frequency_below_which_heat_is_carried_in_100_nm_grains_cm-1": {"50%": 83, "90%": 227}, "percent_of_heat_by_the_lowest_three_branches_in_100_nm_grains": 64, "lattice_thermal_diffusivity_mm2_per_s": 1.6, "isochoric_heat_capacity_MJ_per_m3_K": 3.47, "heat_carriers": {"median_free_path_nm": 31, "median_speed_km_per_s": 3.2, "median_lifetime_ps": 9.0, "percent_of_heat_capacity_that_carries_half_the_heat": 0.72}, "frequency_below_which_heat_is_carried_cm-1": {"50%": 69, "90%": 189}, "percent_of_heat_by_frequency_cm-1": {"0 to 50": 22, "50 to 100": 55, "100 to 150": 10, "150 to 200": 4, "200 to 250": 3, "250 to 300": 2, "over 300": 4}, "percent_of_heat_by_branch": {"1": 25, "2": 21, "3": 26, "4": 8, "5": 4, "6": 2, "7 to 54": 14}, "modes_that_carry_the_most_heat": [{"branch": 3, "at": "q = (1/9, 0, 0)", "equivalent_wavevectors": 6, "frequency_cm-1": 54, "speed_km_per_s": 6.0, "lifetime_ps": 19, "percent_of_heat": 8.1}, {"branch": 1, "at": "q = (1/9, 0, 1/5)", "equivalent_wavevectors": 12, "frequency_cm-1": 35, "speed_km_per_s": 3.1, "lifetime_ps": 36, "percent_of_heat": 6.5}, {"branch": 3, "at": "q = (1/9, 0, 1/5)", "equivalent_wavevectors": 12, "frequency_cm-1": 70, "speed_km_per_s": 5.8, "lifetime_ps": 9.6, "percent_of_heat": 6.2}, {"branch": 1, "at": "q = (1/9, 0, 0)", "equivalent_wavevectors": 6, "frequency_cm-1": 31, "speed_km_per_s": 3.5, "lifetime_ps": 29, "percent_of_heat": 4.0}, {"branch": 2, "at": "q = (1/9, 0, 1/5)", "equivalent_wavevectors": 12, "frequency_cm-1": 42, "speed_km_per_s": 3.6, "lifetime_ps": 15, "percent_of_heat": 3.9}, {"branch": 2, "at": "q = (1/9, 0, 0)", "equivalent_wavevectors": 6, "frequency_cm-1": 34, "speed_km_per_s": 3.9, "lifetime_ps": 17, "percent_of_heat": 3.1}, {"branch": 3, "at": "q = (0, 0, 1/5)", "equivalent_wavevectors": 2, "frequency_cm-1": 38, "speed_km_per_s": 5.1, "lifetime_ps": 25, "percent_of_heat": 2.3}, {"branch": 3, "at": "q = (1/9, 1/9, 0)", "equivalent_wavevectors": 6, "frequency_cm-1": 89, "speed_km_per_s": 4.9, "lifetime_ps": 9.6, "percent_of_heat": 2.0}], "heat_capacity_weighted_anharmonic_linewidth_percent_of_frequency": 2.5, "cubic_forces_at_classical_thermal_displacements_percent_of_harmonic": 20, "four_phonon_percent_of_heat_carrying_phonons_scattering": 6, "tunnelling_percent_of_conductivity": 8}, "structure": {"cell": {"a": 5.016, "c": 9.085}, "sites": [["Bi", "2b", 0, 0, 0], ["Al", "2c", "1/3", "2/3", 0.25], ["Rh", "2d", "2/3", "1/3", 0.25], ["O", "12i", 0.0102, 0.3634, 0.1346]], "relaxed_in": "r²SCAN", "starting_structure": "a calculated one from the Alexandria database"}, "ground_state": {"method": "r²SCAN", "program": "dft", "energy_above_hull_meV_per_atom": 81, "magnetic_order": "ferromagnetic"}, "notes_on_the_results": {"notes": ["The conductivity would be 6% higher without four-phonon scattering, and unchanged in the relaxation-time approximation.", "Our own correction for the longest sound waves, which phono3py's mesh samples poorly, gives 14% of the conductivity.", "The grains' walls are taken to scatter every phonon. The conductivity in grains includes 0.41 W/(m K) of tunnelling, which was calculated again with the walls' scattering added to the modes' widths. The values by axis within one grain include tunnelling.", "Tunnelling isn't calculated again for the mean values without four-phonon scattering and with one isotope of each element, but is held at 0.41 W/(m K).", "By the fitted force constants, the lowest optical mode at Γ is 118 cm⁻¹, moving the atoms mostly perpendicular to c, with 96% of its kinetic energy on Bi; and the lowest mode of the waves that double the cell, at A, is 70 cm⁻¹, moving the atoms mostly perpendicular to c, with 55% of its kinetic energy on Bi, 21% on Rh and 19% on O. A mode can be low because its atoms are heavy, so these shares needn't show which atom is held most loosely.", "A separate calculation of its harmonic spectrum, by frozen waves, found no imaginary mode at its own wavevectors.", "The remaining notes are on the crystal's structure and ground state.", "The Rh ions lie on a symmetry axis and, by a rough count from the net moment, may have their d level partly filled. Uniform strains that split it led to no clearly lower state, but no run started from a Jahn–Teller distortion that alternates from ion to ion. So r²SCAN could have missed a gap that needs such a distortion, or an order of the orbitals or charges."]}, "run_times": {"this_property": ["Drawing of randomly displaced supercells: 3 s on 4 vCPUs (Intel Xeon).", "r²SCAN single point, 82 runs (spin-polarised): from 27 s (54 atoms, 3×3×3 k-mesh) to 5.7 min (90 atoms, 30 k-points) on 16 vCPUs, summing to 2.1 h.", "phono3py and FourPhonon, phonon Boltzmann transport with three-phonon scattering and randomly sampled four-phonon processes, after a fit of force constants to given forces (18 atoms, 405 three-phonon q-points): 4.0 min on 16 vCPUs (AMD EPYC).", "Together these used 34 vCPU-hours."]}}